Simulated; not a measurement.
{"property": "capture of carriers at a defect's level", "host": "diamond", "formula": "C", "space_group": "Fd-3m", "defect": "N on a site of C next to S on a site of C", "symbol": "N_C–S_C", "level": "(+1/0)", "series": ["Capture at the levels of N_C–S_C in diamond", "Capture at the (+1/0) level of N_C in diamond, alone and with a neighbouring defect", "Capture at the (+1/0) level of S_C in diamond, alone and with a neighbouring defect"], "method": "Every value is calculated by DFT, and not measured, in our plane-wave PAW DFT code. Each is under its method's name: the screened hybrid HSE06; DD-r²SCAN, which is r²SCAN with a share of 1/ε∞ = 0.173 of unscreened exact exchange; the middle-range hybrid HISS; or plain r²SCAN, whose gap is too narrow. The cell has 216 sites, on r²SCAN's lattice, with a shifted 2×2×2 k-mesh and smooth cutoffs centred on 480 eV (HSE06 and HISS) and 510 eV (DD-r²SCAN and r²SCAN). Each charge's start came from a search of many sites, shapes and spins in r²SCAN and HSE06, on an earlier build. HSE06 relaxed those starts. To find two states that a downhill path joins, one charge's structure is then given the other charge and relaxed. Each method relaxed both states at those spins, and followed each along the line through the minima, with closed shells kept unpolarised. Lower electronic states were searched for at both minima's structures, and not at the other points. The points take a looser SCF tolerance than the default, which moved a test's energy by under 0.2 meV. Where the carrier leaves its orbital on the defect, the difference of the two curves is extended as a straight line. Levels have Kumagai and Oba's correction (Phys. Rev. B 89, 195205), and count from that method's own band edges. Cross-sections follow Alkauskas, Yan and Van de Walle (Phys. Rev. B 90, 075202), on each method's anharmonic curves. All take HSE06's electron–phonon coupling with the bands within 26 meV of the edge, uncorrected for the cell's charge, and a point charge's Sommerfeld factor at HSE06's harmonic mean mass. That analysis is by our own code. There is no spin–orbit coupling, dispersion term, vibrational entropy or narrowing of the gap by vibrations.", "lab_check": {"result": "This kind missed most of the marks that were set before it was compared with measurements. Only its levels passed. The figures are HSE06's, mostly for Si, Ge and GaN, and no gate oxide or silicon nitride was checked.", "levels": "Passed in HSE06 and DD-r²SCAN, and missed in the other two. 55 of 57 were found, and missed by 0.13 eV on average (10% of the gap), and by up to 0.67. DD-r²SCAN's missed by 0.13, HISS's by 0.18 and r²SCAN's by 0.28. Differences within a host missed by 0.14 eV, which is 90% of their mean size, though those over 0.2 eV had the right sign in 93% of pairs. The only three in oxides (Ga₂O₃ and ZnO) were all about 0.4 eV too shallow (34 to 71% of their depth). HSE06's gaps of GaN and AlN are 8% too narrow, and the other hybrids' 5 to 16% too wide. Oxides' gaps may be further off.", "relaxation_energies": "Missed. 20 were too large by 0.17 eV on average (53% of the measured mean), as an offset and not a factor, and the other hybrids' were larger still. In GaN about 0.07 eV of that comes from how the measured ones are defined. Changes within a host were good to 28%, and those over 0.1 eV had the right sign in 96% of pairs. Ten phonon energies were 37% too low, largely as they leave out the ions beyond the cell.", "light": "Missed. All 16 energies were too low, by 0.45 eV on average (17%; DD-r²SCAN's missed by 12% and HISS's by 11%) and by up to 1.3 in ZnO, though changes over 0.2 eV within a host all had the right sign. Ten widths in GaN were within 11% on average, but their order was unreliable.", "cross_sections": "Missed badly. 30 of 44 got a value. The 16 that release under three times their relaxation energy were off by a median factor of 10, and by up to 10⁵. The other 14 were off by a median factor of about 6,000, and by up to 10¹⁰ or more, nearly all too low, as were all 7 at attractive centres.", "barriers": "Missed. The cross-sections' own had a value for only 11, which missed by 0.02 eV on average, or as much as their size. Of the 16 classical barriers on the curves, 8 were under 0.1 eV, and the rest were 0.12 to 2.3 eV. So a high barrier or a small cross-section here doesn't show that the real capture is slow."}, "known_error": "A random sample, of 69 levels of 25 defects, was repeated in HSE06 in a cell about twice as large, at one k-point. In gaps over 2 eV the levels moved by 0.3% of the gap on average, the relaxation energies by 1.5% of their mean and the barriers by 5% of theirs. In narrower gaps those were 1.3%, 7% and 27%, the last mostly in a few cases. Cross-sections typically moved under twofold, but at worst by over 10⁵ (in Ge). By the later, fuller set of those repeats, about one in nine distances between the minima, and one in seven Huang–Rhys factors, moved by 10% or more. Searching 26 crossings in all coordinates changed their barriers by about 20% of their mean, and lowered 5 by over 0.1 eV. In a small cell, VASP's HSE06 repeated 172 sums of the two relaxation energies to 0.3% of their mean in the wider gaps, and to 0.5% in the narrower. In one more it ended in another electronic state, and was 55% higher. A barrier that rests on an extended curve is rough. Searching 61 defects again, with three times the random moves, found a lower state at 7 of their 183 stable charges (4%).", "definitions": "Q is the mass-weighted distance along the straight line from the higher charge's minimum (x = 0) to the lower's (x = 1). A charge's relaxation energy is its energy at the other's structure above its own minimum. Its phonon energy is from the cell's curvature along Q about that minimum, and its Huang–Rhys factor counts the phonons in its relaxation. A barrier on the curves is the least classical energy at which the two states meet, with the carrier at its band's edge. Tunnelling or a crossing off the line can make a real activation energy far lower, and a repulsive centre's field adds to it. Marcus's is (released − λ)²/4λ, for the mean relaxation energy λ, where the two are within twofold. A capture is inverted if it releases more than the final charge's relaxation energy. Light's energies are vertical ones, between the level and that band's edge. They're given where they lie in the gap and both charges keep the carrier on the defect, and don't show that it glows. A width is at half height, for a Gaussian. It takes one vibration along the line for all those in the cell, and so is narrower than they would give wherever soft and stiff ones both take part. A cross-section is for direct capture by many phonons alone, into one final structure, and is the coefficient over √(3kT/m), with the density-of-states mass. It leaves out capture through excited or hydrogen-like states, other vibrations, Auger capture and light, so a real one can be far larger. The carrier is taken to be in its band, though many oxides trap holes by themselves. A host's atom between the sites, with an empty site beside it, has sometimes just swung aside by about 1 Å, with its bonds whole. A small v is a vacancy.", "notes_with_values_in_HSE06_unless_they_name_another_method": ["Some of these results are doubtful; see the notes after them."], "band_gap_eV": {"HSE06": 5.3, "DD-r²SCAN": 5.59, "HISS": 6.02, "r²SCAN": 4.36}, "level_above_valence_band_eV": {"HSE06": 4.32, "DD-r²SCAN": 4.43, "HISS": 4.85, "r²SCAN": 3.65}, "distance_between_the_minima_u½Å": {"HSE06": 1.06, "DD-r²SCAN": 1.11, "HISS": 1.23, "r²SCAN": 0.79}, "longest_move_of_an_atom_Å": {"HSE06": 0.13, "DD-r²SCAN": 0.13, "HISS": 0.14, "r²SCAN": 0.12}, "states": [{"charge": 1, "net_spin_μB": 0, "structure_in_HSE06": "One N lies 0.51 Å from a 4-fold site of C, with 3 C at 1.44 Å. One S lies on a 4-fold site of C, with 3 C at 1.68 Å and 1 N at 2.15 Å. Those two atoms are 2.15 Å apart.", "relaxation_energy_eV": {"HSE06": 0.53, "DD-r²SCAN": 0.59, "HISS": 0.74, "r²SCAN": 0.3}, "phonon_energy_meV": {"HSE06": 63, "DD-r²SCAN": 64, "HISS": 64, "r²SCAN": 65}, "Huang_Rhys_factor": {"HSE06": 8.3, "DD-r²SCAN": 9.2, "HISS": 12.0, "r²SCAN": 4.6}}, {"charge": 0, "net_spin_μB": 1, "structure_in_HSE06": "One N lies 0.52 Å from a 4-fold site of C, with 3 C at 1.44 Å. One S lies on a 4-fold site of C, with 3 C at 1.69 to 1.73 Å and 1 N at 2.16 Å. Those two atoms are 2.16 Å apart.", "relaxation_energy_eV": {"HSE06": 0.3, "DD-r²SCAN": 0.31, "HISS": 0.4, "r²SCAN": 0.23}, "phonon_energy_meV": {"HSE06": 54, "DD-r²SCAN": 55, "HISS": 58, "r²SCAN": 58}, "Huang_Rhys_factor": {"HSE06": 5.5, "DD-r²SCAN": 5.7, "HISS": 6.9, "r²SCAN": 3.9}}], "electron_capture": {"reaction": "N_C–S_C(+1) + e⁻ → N_C–S_C(0)", "centre": "attractive", "energy_released_eV": {"HSE06": 0.97, "DD-r²SCAN": 1.16, "HISS": 1.17, "r²SCAN": 0.7}, "barrier_rests_on_an_extended_curve_in": "HSE06, DD-r²SCAN, HISS and r²SCAN", "barrier_on_the_curves_eV": {"HSE06": "0.5 to 1.1, by where the extension begins", "DD-r²SCAN": "0.7 to 1.7, by where the extension begins", "HISS": "0.4 to 1.4, by where the extension begins", "r²SCAN": "0.2 to 0.9, by where the extension begins"}, "Marcus's_barrier_eV": {"HSE06": 0.19, "DD-r²SCAN": 0.27, "HISS": 0.16, "r²SCAN": 0.19}, "emitted_light_eV": {"HSE06": 0.68, "DD-r²SCAN": 0.84, "HISS": 0.77, "r²SCAN": 0.48}, "its_width_at_0_K_eV": {"HSE06": 0.2, "DD-r²SCAN": 0.19, "HISS": 0.19}, "absorbed_light_that_frees_the_carrier_eV": {"HSE06": 1.5, "DD-r²SCAN": 1.75, "HISS": 1.91, "r²SCAN": 1.0}, "no_cross_section": "The curves give none."}, "hole_capture": {"reaction": "N_C–S_C(0) + h⁺ → N_C–S_C(+1)", "centre": "neutral", "energy_released_eV": {"HSE06": 4.32, "DD-r²SCAN": 4.43, "HISS": 4.85, "r²SCAN": 3.65}, "barrier_on_the_curves_eV": {"HSE06": "over 2.5", "DD-r²SCAN": "over 2.5", "HISS": "over 2.5", "r²SCAN": "over 2.5"}, "Marcus's_barrier_eV": {"HSE06": "over 2.5", "DD-r²SCAN": "over 2.5", "HISS": "over 2.5", "r²SCAN": "over 2.5"}, "emitted_light_eV": {"HSE06": 3.8, "DD-r²SCAN": 3.84, "HISS": 4.11, "r²SCAN": 3.35}, "its_width_at_0_K_eV": {"HSE06": 0.45, "DD-r²SCAN": 0.49, "HISS": 0.54, "r²SCAN": 0.33}, "absorbed_light_that_frees_the_carrier_eV": {"HSE06": 4.62, "DD-r²SCAN": 4.74, "HISS": 5.25, "r²SCAN": 3.88}, "doubts_on_the_cross_section": "In HSE06 the capture releases over three times its relaxation energy, where one vibration gives far too little, and other routes usually take over.", "direct_multiphonon_cross_section_at_300_K_cm²": {"HSE06": "under 1e-24", "DD-r²SCAN": "under 1e-24", "HISS": "under 1e-24", "r²SCAN": "under 1e-24"}, "in_HSE06": {"coupling_eV_per_u½Å": 0.044, "coupling_taken_at": "N_C–S_C(+1)", "Sommerfeld_factor_at_300_K": 1.0}}, "agreement_between_methods": {"the_level_lies": {"in the gap's upper half": "HSE06, DD-r²SCAN, HISS and r²SCAN"}, "the_electron's_capture_is": {"inverted": "HSE06, DD-r²SCAN, HISS and r²SCAN"}, "the_hole's_capture_is": {"inverted": "HSE06, DD-r²SCAN, HISS and r²SCAN"}, "range_of_λ_among_the_hybrids_as_percent_of_its_mean": 34}, "atoms_in_HSE06": {"orbital_that_takes_the_carrier": "By Löwdin's projections at x = 0.5 and one k-point, which can make like atoms differ, it has 26% on S1 (mostly p), 9% on C5 (mostly p), 9% on C4 (mostly p) and 8% on C6 (mostly p), and 9% on the half of the atoms that is furthest from the defect.", "bonds_and_near_distances_that_change_most_Å_from_+1_to_0": ["C6–S1 1.677 → 1.729", "C9–C5 1.536 → 1.487", "C4–C10 1.536 → 1.488", "C7–C11 1.554 → 1.570", "C11–C8 1.554 → 1.570", "C9–C12 1.534 → 1.519"], "columns": "atom | place at x = 0, in Å from the defect's middle | move to x = 1, in Å | moments at x = 0 and 1, in μB", "nearest_atoms": ["N1 | 0.62 0.62 0.62 | 0.00 0.02 0.00 | 0.00 0.01", "S1 | -0.62 -0.62 -0.62 | 0.06 -0.10 0.06 | 0.00 0.31", "C1 | 1.27 -0.49 1.27 | -0.02 0.00 -0.02 | 0.00 0.01", "C2 | -0.49 1.27 1.27 | -0.01 0.00 0.00 | 0.00 0.01", "C3 | 1.27 1.27 -0.49 | 0.00 0.00 -0.01 | 0.00 0.01", "C4 | 0.38 -1.57 -1.57 | 0.06 0.02 -0.07 | 0.00 0.11", "C5 | -1.57 -1.57 0.38 | -0.07 0.02 0.06 | 0.00 0.11", "C6 | -1.57 0.38 -1.57 | 0.04 -0.05 0.04 | 0.00 0.03", "C7 | -2.40 -2.40 -0.57 | -0.01 0.01 0.02 | 0.00 0.01", "C8 | -0.57 -2.40 -2.40 | 0.02 0.01 -0.01 | 0.00 0.01", "C9 | -2.36 -0.57 1.23 | -0.04 0.00 0.03 | 0.00 0.03", "C10 | 1.23 -0.57 -2.36 | 0.03 0.00 -0.04 | 0.00 0.03", "C11 | -1.46 -3.26 -1.46 | 0.01 0.03 0.01 | 0.00 0.01", "C12 | -3.25 -1.46 2.12 | -0.03 0.01 0.02 | 0.00 0.02"]}, "curves_in_HSE06": {"columns": "x | Q in u½Å | the cell's energy in eV above its own minimum, of N_C–S_C(+1) | of N_C–S_C(0). Brackets mark a point that the curve leaves out, as one charge's electrons are changing their state there or before it, and a dash one that wasn't obtained.", "points": ["-2.17 | -2.30 | 2.601 | –", "-1.60 | -1.70 | 1.403 | –", "-1.05 | -1.12 | 0.603 | –", "-0.51 | -0.54 | 0.142 | (0.264)", "0.00 | 0.00 | 0.000 | 0.296", "0.25 | 0.27 | 0.033 | 0.182", "0.50 | 0.53 | 0.133 | 0.087", "0.75 | 0.80 | 0.297 | 0.023", "1.00 | 1.06 | 0.526 | 0.000", "1.62 | 1.72 | 1.365 | 0.171", "2.15 | 2.28 | 2.360 | 0.622", "2.68 | 2.85 | 3.635 | 1.414", "3.24 | 3.43 | 5.229 | 2.611"]}, "host_crystal": {"primitive_cell_Å": ["0.0000 1.7799 -1.7799", "-1.7799 -1.7799 0.0000", "0.0000 1.7799 1.7799"], "supercell_matrix": [[-3, 0, 3], [-3, 0, -3], [-3, -6, -3]], "nearest_image_Å": 10.7, "means_over_directions_in_r²SCAN": {"optical_permittivity": 5.78, "static_permittivity": 5.78}, "masses_of_one_band_and_valley_in_HSE06": {"electron": {"density_of_states": 0.48, "harmonic_mean": 0.37}, "hole": {"density_of_states": 0.61, "harmonic_mean": 0.33}}}, "notes_on_the_results": {"notes_with_values_in_HSE06_unless_they_name_another_method": ["N_C–S_C(0) is never the lowest charge (a negative U), by at least 0.12 eV: +1 and -1 are equal at 4.20 eV from the valence band's edge.", "In r²SCAN the range of the electron's barrier includes an extension from a point at which two orbitals seem to mix, which tends to be too high.", "In r²SCAN the carrier changes its orbital on the defect between the minima. The curves keep to one orbital, so barriers beyond that change are less sure."]}, "run_times": ["HSE06 relaxation and search for lower electronic states in our DFT code, 3 runs (216 atoms): 26 to 64 s each on one H100.", "HSE06 in our DFT code: both charges' relaxations, the points of both curves, and the searches for lower electronic states (216 atoms): 293 s on one H100.", "HSE06 relaxation of the perfect supercell, and band edges in the primitive cell, in our DFT code (216 atoms): 11 s on one H200.", "HSE06 electron–phonon couplings with the band edges in our DFT code (216 atoms): 194 s on one H100.", "DD-r²SCAN in our DFT code: both charges' relaxations, the points of both curves, and the searches for lower electronic states (216 atoms): 386 s on one H100.", "DD-r²SCAN relaxation of the perfect supercell, and band edges in the primitive cell, in our DFT code (216 atoms): 16 s on one H200.", "HISS in our DFT code: both charges' relaxations, the points of both curves, and the searches for lower electronic states (216 atoms): 434 s on one H100.", "HISS relaxation of the perfect supercell, and band edges in the primitive cell, in our DFT code (216 atoms): 32 s on one H200.", "r²SCAN in our DFT code: both charges' relaxations, the points of both curves, and the searches for lower electronic states (216 atoms): 1,384 s on 32 vCPUs (Intel Xeon 6975P-C).", "r²SCAN relaxation of the perfect supercell, and band edges in the primitive cell, in our DFT code (216 atoms): 22 s on 32 vCPUs (AMD EPYC)."]}